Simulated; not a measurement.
{"formula": "C14H12CaN2O10", "space_group": "P-1", "property": "effective masses", "method": {"name": "r²SCAN+rVV10 without spin–orbit coupling or phonons, as the bare bands' conductivity masses, averaged over each edge's carriers at 300 K", "program": "The DFT code and BoltzTraP2 26.3.1"}, "notes": ["A carrier's mass is the harmonic mean over directions.", "The distance to the next band is the least at one k-point, among the states within 0.1 eV of the edge.", "A density-of-states mass gives the effective density of states at 300 K, and can lie under the conductivity mass where a band isn't parabolic.", "Values are capped at 50 mₑ. A heavier mass is only rough, and the interpolation's noise can make it far too light.", "Coordinates of k are in the reciprocal axes of the conventional cell.", "The remaining notes are on the crystal's structure and ground state.", "The gap in r²SCAN+rVV10 is typically 20 to 30% too narrow, by our tests."], "caution": "Some of these results are doubtful; see the notes after them.", "structure": {"cell": {"a": 7.627, "b": 10.001, "c": 10.998, "alpha": 82.48, "beta": 83.14, "gamma": 90.43}, "sites": [["Ca", "2i", 0.2419, 0.4767, 0.041], ["C", "2i", -0.0019, 0.198, 0.5816], ["C", "2i", 0.0255, 0.2455, 0.6913], ["C", "2i", 0.0691, 0.2671, 0.4678], ["C", "2i", 0.125, 0.3635, 0.6894], ["C", "2i", 0.1588, 0.406, 0.8109], ["C", "2i", 0.1688, 0.3845, 0.464], ["C", "2i", 0.1948, 0.4307, 0.5745], ["C", "2i", 0.384, 0.7201, 0.8977], ["C", "2i", 0.3824, 0.9763, 0.8407], ["C", "2i", 0.3982, 0.0428, 0.373], ["C", "2i", 0.4259, 0.0922, 0.7581], ["C", "2i", 0.4445, 0.8497, 0.819], ["C", "2i", 0.4434, 0.1575, 0.2893], ["C", "2i", 0.4641, 0.9179, 0.3501], ["O", "2i", 0.0321, 0.4485, 0.8775], ["O", "2i", 0.1017, 0.2681, 0.1413], ["O", "2i", 0.1776, 0.0874, 0.96], ["O", "2i", 0.2215, 0.6993, 0.9293], ["O", "2i", 0.2792, 0.6154, 0.6605], ["O", "2i", 0.3095, 0.3876, 0.8448], ["O", "2i", 0.3091, 0.9177, 0.0506], ["O", "2i", 0.3372, 0.5812, 0.2037], ["O", "2i", 0.3758, 0.6044, 0.4689], ["O", "2i", 0.4979, 0.6343, 0.9242], ["N", "2i", 0.2813, 0.9936, 0.9586], ["N", "2i", 0.2911, 0.5587, 0.5677], ["H", "2i", 0.0234, 0.7273, 0.8723], ["H", "2i", 0.0275, 0.8102, 0.2202], ["H", "2i", 0.0465, 0.2317, 0.3818], ["H", "2i", 0.0798, 0.8939, 0.4144], ["H", "2i", 0.1434, 0.1912, 0.1017], ["H", "2i", 0.2239, 0.4423, 0.3773], ["H", "2i", 0.2846, 0.6599, 0.2332], ["H", "2i", 0.313, 0.0515, 0.4577], ["H", "2i", 0.3793, 0.1886, 0.782], ["H", "2i", 0.3961, 0.2554, 0.3079], ["H", "2i", 0.4293, 0.8281, 0.4153], ["H", "2i", 0.4654, 0.5942, 0.1998]], "relaxed_in": "r²SCAN+rVV10", "starting_structure": "a measured one from the Crystallography Open Database"}, "values": {"electron_mass_mₑ": 16, "electron_masses_by_direction_mₑ": {"along a": 5.5, "normal to the ab plane": "over 50", "along b": "over 50"}, "electron_density_of_states_mass_mₑ": 9.7, "effective_density_of_conduction_states_at_300_K_per_cm3": 7.6e+20, "conduction_bottom_at": "near k = (0.01, 0.07, 0.31)", "distance_to_the_next_conduction_band_eV": 0.03, "hole_mass_mₑ": 19, "hole_masses_by_direction_mₑ": {"at 22° from [1−11]": 12, "at 19° from the normal to the bc plane": 18, "at 17° from [011]": 41}, "hole_density_of_states_mass_mₑ": 9.3, "effective_density_of_valence_states_at_300_K_per_cm3": 7.1e+20, "valence_top_at": "Γ", "distance_to_the_next_valence_band_eV": 0.04}, "ground_state": {"method": "r²SCAN+rVV10", "program": "dft", "energy_above_hull_meV_per_atom": 357, "magnetic_order": "none"}, "notes_on_the_results": {"notes": ["Electrons, whose edge lies at a point near k = (0.01, 0.07, 0.31): 5.45 mₑ along a, 170 normal to the ab plane and 410 along b, with a harmonic mean of 15.7. Their density-of-states mass, with all bands and valleys, is 9.70 mₑ. At the edge's own wavevector, the next band lies 0.19 eV higher. Among the states within 0.1 eV of the edge, that vertical distance falls to about 0.03 eV.", "The valence band comes within 0.02 eV of its top at a point near k = (0.01, 0.07, 0.31) too."], "on_the_method": {"known_error": "We have no test on bands as narrow as its electrons' and holes', whose masses depend strongly on the functional, and whose real carriers often hop as small polarons."}}, "run_times": {"this_property": ["r²SCAN+rVV10 single point with band energies, 6 runs (78 atoms, 12 k-points): from 9 s (bands at 1 k-point) to 1.8 min (bands at 231 k-points) on 16 vCPUs (AMD EPYC), summing to 6.0 min.", "BoltzTraP2, band interpolation and Boltzmann transport (78 atoms, 10 bands, 254 irreducible k-points): 5 s on 4 vCPUs (AMD EPYC).", "Together these used 97 vCPU-minutes."]}}